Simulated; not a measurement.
{"title": "The binding of Cu–C pairs in Mo", "host": {"structure": "body-centred cubic", "space_group": "Im-3m (229)", "sites_in_the_supercell": 108, "its_shortest_side_Å": 13.4}, "method": "Plane-wave PAW DFT in VASP 6.6.1, at 0 K and with no zero-point energy, in one periodic supercell of the ideal crystal. The learned potential PET-MAD proposed starts, and r²SCAN relaxed them. PBEsol and RPBE are single points on those structures, scaled to each one's own volume, and might themselves prefer others. All three share r²SCAN's corrections for a denser k-mesh and for elastic images. Relaxations were at a fixed lattice, at 420 eV on a 2×2×2 Γ-centred mesh. The pairs' began shaken, and any symmetry that they nearly ended with was then made exact. The guests' values are from final single points at 500 eV, on a 3×3×3 Γ-centred mesh, with Gaussian smearing of 0.2 eV extrapolated to none. The denser mesh is 5×5×5 Γ-centred, with r²SCAN's density held, so VASP warns of its stress and forces, which aren't used. The potential relaxed 37 placings of the pair, and r²SCAN 3 of those: the nearest few, and the potential's lowest. So a lower form, or a bound one further apart, can have been missed. Sites are compared without the correction for images, with a replaced atom going to the bulk. No run with a guest had spin.", "definitions": "A binding energy is the total energy of the two lone guests' cells, less that of the pair's cell and the perfect one, so it's positive where they attract. It's corrected for each cell's elastic energy with its periodic images, by point dipoles in an anisotropic continuum, from r²SCAN's stresses and stiffness in all three methods. Each guest is on the site that r²SCAN found lowest for it alone, of those listed as tried, and may shift in a pair. Only the lowest place of each sort is given, and another, such as a second kind of void, can lie within 0.03 eV. The host lacks only the atoms that the guests replace. No further vacancy, antisite or third guest takes part, and nothing precipitates, though any of those may lie far lower. Spins are collinear, with no spin–orbit coupling. A relaxation volume is that by which the free crystal would swell, and a moment is that in the atom's own sphere. A guest's neighbours are the host's atoms up to 0.35 Å beyond its nearest. A lone guest's offset of under 0.1 Å from its site may only be left from a shaken start.", "lab_check": "Pairs of a substitutional and an interstitial guest missed our mark against measurements. For O with Ti, V and Ta in Nb, r²SCAN binds too weakly by 0.19, 0.14 and 0.24 eV (27, 25 and 80%), so its mean error is 37% of their mean binding, where the mark was 30%. The signs and the order are right. Those measurements (Lauf and Altstetter, Acta Metall. 27, 1979) rest on a model of trapping in alloys of a few per cent. No other host, and no interstitial but O, was checked.", "known_errors": "The cell's size is probably the largest error. Going from 108 to 256 atoms moved r²SCAN's binding energy of the closest pair by 0.004 eV (2%) for Al–Al in Cu and 0.005 (10%) for Cu–Cu in Al, but by 0.08 (48%) for Ti–O in Al, whose greatest fell by 0.06 (60%). So one of under about 0.1 eV may be the cell's, even where the methods agree. Relaxing at the coarser settings can leave 0.02 eV, which is 20% of a weak binding of 0.1 eV. In five cases, denser meshes moved r²SCAN's by up to 0.024 eV (at most 14% of a case's largest), and the other two methods', with the shared correction, by up to 0.04 (at most 42%). In two, a higher cutoff with harder datasets moved them by up to 0.008 eV (5%). Those tests moved a lone guest's relaxation volume by up to 1.3 Å³ (20%). A harder search with the same potential, from another seed, found no lower pair in 6 of 6 cases. All these tests were in Al or Cu, but for one of the self-consistent mesh in Mo. Halving the smearing moves a binding energy by 0.005 eV on average (5% of a weak one), and by up to 0.025. No second code has repeated these values.", "host's_volume_per_atom_Å³": {"r²SCAN": 15.7, "PBEsol": 15.36, "RPBE": 16.04}, "lone_guests_in_r²SCAN": {"Cu": {"site": "in place of Mo", "neighbours_Å": "8 Mo at 2.75", "off_its_site_Å": 0.0, "Bader_charge": -0.39, "relaxation_volume_Å³": -3.0, "principal_elastic_dipoles_eV": [-5.0, -5.0, -5.0]}, "C": {"site": "between the sites", "other_sites_tried_eV_above_it": {"off-centre in a vacancy of Mo": 1.43}, "neighbours_Å": "2 Mo at 1.95, 4 Mo at 2.18", "Bader_charge": -1.49, "relaxation_volume_Å³": 8.7, "principal_elastic_dipoles_eV": [8.5, 8.5, 27.2]}}, "pairs": [{"distance_Å": 1.89, "binding_energy_eV": {"r²SCAN": 0.811, "PBEsol": 0.807, "RPBE": 0.629}, "of_which_the_corrections_eV": {"for_images": -0.028, "to_the_densest_mesh": -0.025}, "r²SCAN": {"shared_neighbours": 4, "change_in_relaxation_volume_Å³": -2.3, "host's_largest_move_Å": 0.34, "Cu": {"neighbours_Å": "4 Mo at 2.59, 1 Mo at 2.73, 4 Mo at 2.91", "off_its_site_Å": 0.41, "Bader_charge": -0.24}, "C": {"neighbours_Å": "1 Mo at 2.02, 4 Mo at 2.14", "Bader_charge": -1.39}}}, {"distance_Å": 2.1, "binding_energy_eV": {"r²SCAN": -0.073, "PBEsol": -0.137, "RPBE": -0.111}, "of_which_the_corrections_eV": {"for_images": -0.012, "to_the_densest_mesh": 0.013}, "r²SCAN": {"shared_neighbours": 4, "change_in_relaxation_volume_Å³": 0.4, "host's_largest_move_Å": 0.36, "Cu": {"neighbours_Å": "4 Mo at 2.77, 2 Mo at 2.78, 2 Mo at 2.92, 2 Mo at 3.02", "off_its_site_Å": 0.06, "Bader_charge": -0.16}, "C": {"neighbours_Å": "2 Mo at 1.93, 2 Mo at 2.16, 1 Mo at 2.26", "Bader_charge": -1.4}}}, {"distance_Å": 3.52, "binding_energy_eV": {"r²SCAN": 0.184, "PBEsol": 0.184, "RPBE": 0.176}, "of_which_the_corrections_eV": {"for_images": -0.013, "to_the_densest_mesh": 0.002}, "r²SCAN": {"shared_neighbours": 2, "change_in_relaxation_volume_Å³": 0.1, "host's_largest_move_Å": 0.39, "Cu": {"neighbours_Å": "2 Mo at 2.73, 2 Mo at 2.75, 2 Mo at 2.77, 2 Mo at 2.78", "off_its_site_Å": 0.03, "Bader_charge": -0.38}, "C": {"neighbours_Å": "1 Mo at 1.95, 1 Mo at 1.96, 2 Mo at 2.17, 2 Mo at 2.19", "Bader_charge": -1.5}}}], "greatest_binding_energy_of_these_eV": {"r²SCAN": 0.811, "PBEsol": 0.807, "RPBE": 0.629}, "the_methods'_agreement": {"the_closest_form": "attracts in r²SCAN, PBEsol and RPBE", "each_method's_lowest_form": "attracts in r²SCAN, PBEsol and RPBE", "methods_that_prefer_another_form_than_r²SCAN's_by_over_0.02_eV": "none"}, "pairing_constant": {"about": "The number of pairs over the product of the lone guests' numbers, all three counted per host atom, in a dilute solution at equilibrium. It's summed over the listed forms that bind, each by its number of orientations, and has no vibrational or magnetic entropy, so it's good only to an order of magnitude at best. It's less sure where a lone guest rattles on its site, as F does in Cu, whose 24 orientations could as well count as one. The guests may not move fast enough to reach it.", "log10_at_100_°C": {"r²SCAN": 11.3, "PBEsol": 11.2, "RPBE": 8.8}, "log10_at_400_°C": {"r²SCAN": 6.4, "PBEsol": 6.3, "RPBE": 5.0}}, "atoms_near_r²SCAN's_lowest_pair_Å": "Cu 0.00 0.00 0.00; C 0.00 -1.89 0.00; Mo 0.00 -3.91 0.00; Mo -1.51 -1.97 1.51; Mo 1.51 -1.97 -1.51; Mo 1.51 -1.97 1.51; Mo -1.51 -1.97 -1.51; Mo 1.62 1.21 1.62; Mo -1.62 1.21 1.62; Mo -1.62 1.21 -1.62; Mo 1.62 1.21 -1.62; Mo 0.00 2.73 0.00; Mo 3.14 -0.38 0.00; Mo -3.14 -0.38 0.00; Mo 0.00 -0.38 3.14; Mo 0.00 -0.38 -3.14", "doubts": ["Some of these results are doubtful; see the notes after them."], "notes_on_the_results": {"doubts": ["r²SCAN's binding energy is still +0.18 eV in the farthest form, so further shells, and the guests' periodic images, may matter too."]}, "run_times": ["a reference's energy against its size, by r²SCAN in VASP (1 atoms): 62 s on 32 vCPUs (AMD EPYC).", "a reference's energy against its size, by PBEsol in VASP (1 atoms): 46 s on 32 vCPUs (AMD EPYC).", "a reference's energy against its size, by RPBE in VASP (1 atoms): 48 s on 32 vCPUs (AMD EPYC).", "a relaxation by r²SCAN at the quick settings, in VASP, 9 runs (108 to 109 atoms): 2,053 to 39,574 s each on 32 vCPUs (AMD EPYC, Intel Xeon).", "the strained host, for its stiffness, by r²SCAN in VASP, 6 runs (1 atoms): 311 to 1,766 s each on 32 vCPUs (AMD EPYC).", "tests of the perfect cell for a distortion and a moment, by r²SCAN in VASP (108 atoms): 12,443 s on 32 vCPUs (AMD EPYC).", "a single point by r²SCAN at the final settings, and on a denser mesh with its density held, in VASP, 7 runs (108 to 109 atoms): 4,574 to 13,933 s each on 32 vCPUs (AMD EPYC, Intel Xeon).", "a search with the learned potential PET-MAD, 6 runs: 21 to 136 s each on 8 vCPUs (AMD EPYC, Intel Xeon).", "a single point by PBEsol at the final settings, in VASP, 6 runs (108 to 109 atoms): 833 to 3,382 s each on 32 vCPUs (AMD EPYC, Intel Xeon).", "a single point by RPBE at the final settings, in VASP, 6 runs (108 to 109 atoms): 1,009 to 3,836 s each on 32 vCPUs (AMD EPYC, Intel Xeon)."]}